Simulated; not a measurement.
{"formula": "Ca2AlTiSi2O9F", "space_group": "P1", "property": "surface energy and band edges", "of": {"face": "(0 1 -1)", "terminations": ["F, with Ti at 0.98 Å beneath it as cut", "Ca, with O at 0.75 Å beneath it as cut"]}, "method": {"name": "r²SCAN on a slab", "program": "dft"}, "notes": ["The cut isn't flat, but goes round some atoms.", "The slab's two sides differ, so its energy and stress are their means, and any pair of numbers is in the order of the terminations.", "The slab is bare and stoichiometric. A learned potential (PET-OMat) chose its cut.", "The remaining notes are on the crystal's structure and ground state.", "In a wide-gap oxide of Ti, V, Nb, Ta, Mo or W, the gap in r²SCAN is typically 0 to 15% below the measured edge of absorption, by our tests."], "caution": "Some of these results are doubtful; see the notes after them.", "structure": {"cell": {"a": 5.358, "b": 5.423, "c": 7.043, "alpha": 104.78, "beta": 104.12, "gamma": 105.8}, "sites": [["Ca", "1a", 0, 0, 0], ["Ca", "1a", 0.3387, 0.6746, 0.5297], ["Al", "1a", 0.6697, 0.3357, 0.7703], ["Ti", "1a", 0.6754, 0.3291, 0.2452], ["Si", "1a", 0.3473, 0.6474, 0.0104], ["Si", "1a", 0.9886, 0.0255, 0.5226], ["O", "1a", 0.0405, 0.5762, 0.8498], ["O", "1a", 0.2966, 0.0979, 0.6802], ["O", "1a", 0.3574, 0.4466, 0.1506], ["O", "1a", 0.4187, 0.9559, 0.1724], ["O", "1a", 0.5619, 0.6423, 0.8804], ["O", "1a", 0.7423, 0.2687, 0.0132], ["O", "1a", 0.772, 0.0322, 0.6495], ["O", "1a", 0.9148, 0.7136, 0.3686], ["O", "1a", 0.983, 0.2259, 0.3832], ["F", "1a", 0.5948, 0.4032, 0.5255]], "relaxed_in": "r²SCAN", "starting_structure": "a calculated one from the Materials Project", "slab": {"atoms": 80, "thickness_A": 23.8, "surface_cell": {"a": 5.36, "b": 7.35, "gamma": 107.1}}}, "values": {"mean_surface_energy_J_per_m2": null, "ionisation_energy_eV": null, "electron_affinity_eV": null}, "ground_state": {"method": "r²SCAN", "program": "dft", "energy_above_hull_meV_per_atom": 0, "magnetic_order": "none"}, "notes_on_the_results": {"notes": ["As cut, the slab has an electric field inside, from a polar cut or from charge that passes between its sides, and it wasn't relaxed. Another termination of this face needn't have one. Such a field tilts a slab's levels, and makes its energy depend on its thickness. So its figures are unreliable, and none is given as a value.", "The cut breaks 13.3 Ca–O (2.26 to 2.55 Å), 5.3 Ti–O (1.96 to 1.99 Å) and 2.7 Al–F (1.83 Å) bonds per nm², besides 5.3 Ca–O (3.13 to 3.14 Å) contacts, for the two new faces together.", "The remaining notes are on the crystal's structure and ground state.", "Learned potentials relaxed some other structures of this formula and put them higher, and DFT didn't calculate them, so one may still be lower."], "on_the_method": {"known_error": "None applies, since it gives no value."}}, "run_times": {"this_property": ["The learned potential PET-OMat, first guess at the structure, which DFT may not use (16 atoms): 13 s on 4 vCPUs (Intel Xeon).", "The learned potential PET-OMat, screening and relaxations of candidate slabs, 5 runs (at most 128 atoms): from 3.9 min (1 face) to 19 min (17 faces) on 16 vCPUs (AMD EPYC), summing to 38 min.", "r²SCAN single point, 12 runs: from 16 s (64 atoms, 4 k-points, cell with vacuum) to 4.8 min (80 atoms, 88 k-points, cell with vacuum) on 16 vCPUs, summing to 17 min.", "r²SCAN single point, 6 runs (16 atoms): from 14 s (60 k-points) to 3.3 min (1,120 k-points) on 4 vCPUs, summing to 4.7 min.", "r²SCAN relaxation in a fixed cell (64 atoms, 6 k-points, cell with vacuum, 6 steps): 1.9 min on 4 vCPUs (Intel Xeon 6975P-C).", "r²SCAN relaxation in a fixed cell (96 atoms, 6 k-points, cell with vacuum, 7 steps): 60 s on 16 vCPUs (AMD EPYC).", "r²SCAN single point with band energies (96 atoms, 9 k-points, bands at 20 k-points, cell with vacuum): 1.9 min on 16 vCPUs (AMD EPYC).", "r²SCAN single point with band energies, 2 runs (16 atoms, bands at 1 k-point): 12 s (36 k-points) and 16 s (48 k-points) on 4 vCPUs (AMD EPYC).", "HSE06 single point with band energies (16 atoms, 36 k-points, bands at 3 k-points): 22 s on 16 vCPUs (AMD EPYC).", "HSE06 single point (64 atoms, 4 k-points, cell with vacuum): 55 s on 16 vCPUs (AMD EPYC).", "Together these used 16 vCPU-hours.", "These runs were for 6 cuts of its faces together."]}}